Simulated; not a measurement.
{"formula": "YSbS3", "space_group": "P2_1/m", "property": "Bader charges", "method": {"name": "r²SCAN+rVV10, with Bader's analysis of the density", "program": "our DFT code", "known_error": "In our tests on over 100 crystals, our DFT code's and VASP's mean charges of an element differed by 0.01 e in the median, and by about 0.3 e at most, in perchlorates, where our DFT code's match a calculation with all the electrons."}, "notes": ["Sites are numbered by element in the order of the structure's list, and are given only where an element's atoms differ by 0.05 e or more.", "A Bader charge is not an oxidation state: in a salt it's usually smaller, and in an alloy it also counts how the atoms share the space.", "Our own script averages the atoms' charges, and gives any maximum of the density on a bond between two like atoms of a non-metal or metalloid to those atoms.", "The values leave out spin–orbit coupling.", "The remaining notes are on the crystal's structure and ground state.", "Without spin–orbit coupling, a narrow gap in r²SCAN+rVV10 of a compound of Sb, Te, Hg or Tl can be too wide as well as too narrow."], "caution": "The crystal's structure or ground state is in some doubt; see the notes after the results.", "values": {"mean_charges_e": {"Y": 2.03, "Sb": 1.26, "S": -1.1}, "charges_of_unlike_sites_e": {"S1": -1.14, "S2": -0.9, "S3": -1.26}, "mean_basin_volumes_Å3": {"Y": 14.7, "Sb": 20.0, "S": 26.7}}, "structure": {"cell": {"a": 7.529, "b": 3.992, "c": 7.664, "beta": 94.54}, "sites": [["Y", "2e", 0.0853, 0.25, 0.241], ["Sb", "2e", 0.4096, 0.25, 0.8234], ["S", "2e", 0.1298, 0.25, 0.6258], ["S", "2e", 0.462, 0.25, 0.3345], ["S", "2e", 0.8115, 0.25, 0.9727]], "relaxed_in": "r²SCAN+rVV10", "starting_structure": "a calculated one from the Alexandria database"}, "ground_state": {"method": "r²SCAN+rVV10", "program": "our DFT code", "energy_above_hull_meV_per_atom": 32, "magnetic_order": "none"}, "notes_on_the_results": {"notes": ["The remaining notes are on the crystal's structure and ground state.", "The crystal's relaxation moved far from the starting structure.", "The crystal's strongest bonds, judged by their lengths, formed layers before its relaxation, and now form a three-dimensional network."]}, "run_times": {"this_property": ["Our DFT code, r²SCAN+rVV10 single point with Bader charges (10 atoms, 168 k-points): 36 s on 4 vCPUs (AMD EPYC)."]}}